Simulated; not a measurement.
{"formula": "Ba3Cu2Al9", "space_group": "Immm", "property": "orbital make-up of the electronic states", "method": {"name": "r²SCAN, with Löwdin's projections of the states", "program": "our DFT code", "known_error": "In our tests on 61 crystals, our DFT code and VASP agreed within 0.05 eV on a centre and 1 point on a share nine times in ten, but another choice of orbitals often changes a share by 10 to 60% of itself, and typically moves a centre by 0.1 eV, or by 0.3 for an early metal's d and 0.7 for a metal's p."}, "notes": ["Our DFT code projects the states on free atoms' orbitals, made orthogonal by Löwdin's method, and our own script averages over energy, so counts and shares are approximate.", "A shell's centre is the mean energy of the middle 80% of its filled states, over all its element's atoms, and its marks are the means around their 10% and 90% points. Its count includes its share of the bonds, so a formally empty shell has one too.", "Energies are from the Fermi level, and states are counted down to −12 eV, or −17 for Ba 5p and Al 3p. A shell may have gaps between its marks, so its centre is a mean and needn't be a level. Weight in a distant band can pull a mark far out, and the centre too.", "Densities of states are of both spins, and are converged to about 5%, except beside narrow peaks and in dips. Those at the Fermi level are averaged over about 0.1 eV, so beside a steep edge they take in its tail.", "The rest of the states lies in shells that aren't named, such as most elements' outer s, or in no orbital, as between the atoms. Most metals' empty p shells aren't projected on, so their neighbours' counts and shares take in part of that weight.", "The empty d shell of Ba is projected on for the shares, and not for the counts.", "The d shell of Ba is wide enough to take in part of the neighbours' states, so its weight at the Fermi level can be too high.", "These states are calculated without spin–orbit coupling, which would split Ba 5p."], "structure": {"cell": {"a": 4.318, "b": 12.033, "c": 12.625}, "sites": [["Ba", "2a", 0, 0, 0], ["Ba", "4i", 0, 0, 0.2916], ["Cu", "4h", 0, 0.2131, 0.5], ["Al", "2d", 0.5, 0, 0.5], ["Al", "8l", 0, 0.303, 0.1061], ["Al", "8l", 0, 0.3051, 0.3193]], "relaxed_in": "r²SCAN", "starting_structure": "a calculated one from the Alexandria database"}, "values": {"filled_shells": {"Ba 5p": {"electrons_per_atom": 5.9, "centre_eV": -13.79, "lower_mark_eV": -14.7, "upper_mark_eV": -12.7}, "Cu 3d": {"electrons_per_atom": 9.7, "centre_eV": -3.74, "lower_mark_eV": -4.5, "upper_mark_eV": -3.0}, "Al 3p": {"electrons_per_atom": 2.5, "centre_eV": -2.99, "lower_mark_eV": -7.4, "upper_mark_eV": -0.7}}, "states_at_the_fermi_level_per_eV_per_atom": 0.27, "mean_states_per_eV_per_atom_in_ranges_from_the_fermi_level": {"−1.5 to 0 eV": 0.43, "−0.3 to 0 eV": 0.26, "0 to 0.3 eV": 0.36, "0 to 1.5 eV": 0.46}, "shares_at_the_fermi_level_percent": {"Al 3p": 46, "Ba 5d": 31, "Cu 3d": 3, "the rest": 20}, "states_at_the_fermi_level_per_eV_per_atom_of_its_element": {"Ba 5d": 0.39, "Cu 3d": 0.062, "Al 3p": 0.19}}, "ground_state": {"method": "r²SCAN", "program": "our DFT code", "energy_above_hull_meV_per_atom": 96, "magnetic_order": "none"}, "notes_on_the_results": {"notes": ["Within 1.5 eV of the Fermi level the density of states, per eV and atom and averaged over about 0.1 eV, is highest (0.65) at −1.45 eV. Within 1.5 eV of the Fermi level it is lowest (0.24) at −0.10 eV."]}, "run_times": {"this_property": ["Our DFT code, r²SCAN single point with density of states, 2 runs (14 atoms, 9×9×9 k-mesh, 16×16×16 k-mesh for the density of states): 2.3 to 2.4 min each on 16 vCPUs (Intel Xeon).", "Of these, the runs added for the analysis of the shells (methods run: r²SCAN) used 37 vCPU-minutes.", "Of these, the runs added for the analysis of the Fermi level (methods run: r²SCAN) used 39 vCPU-minutes.", "A calculation may also rest on runs that weren't added for it."]}}